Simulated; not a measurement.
{"formula": "Pd5SnSi", "space_group": "P4/mmm", "property": "relaxed structure and formation energy", "method": {"name": "r²SCAN", "program": "dft", "known_error": "On alloys and other crystals with few anions or none in our tests, it missed measured formation enthalpies by 0.05 eV per atom and volumes by 1.5% on average."}, "notes": ["A learned potential took the relaxation's first steps, and DFT finished it. No distortion of lower symmetry was looked for, except any that an order of spins or orbitals brings, so the crystal may be unstable against one.", "The values with spin–orbit coupling rest on a further run, with no atom moved. All the others leave it out.", "The hull is built from a list of measured and predicted phases of these elements, in the same method. Most of those were relaxed by a learned potential and then loosely by DFT, which in a few left the potential's cell as it was.", "In our tests the cohesive energies of 22 transition metals missed by 0.4 eV per atom on average, and a compound carries its elements' errors in proportion.", "The states at the Fermi level are averaged over about 0.1 eV.", "A label such as Pd1 counts that element's sites, in the structure's order.", "Our list of phases has no other structure of this formula, so none was compared.", "r²SCAN puts grey tin, the reference for Sn, about 0.1 eV per atom too far below white tin, the metal (against the real difference in Mehl et al., arXiv:2010.07168). So a metal's formation energy can be about 0.1 eV too high for each Sn atom, as our fit to measured intermetallics also finds, with a wide scatter. That changes its energy above the hull only where elemental Sn is a competing phase."], "structure": {"cell": {"a": 3.972, "c": 6.944}, "sites": [["Pd", "1a", 0, 0, 0], ["Pd", "4i", 0, 0.5, 0.2958], ["Sn", "1c", 0.5, 0.5, 0], ["Si", "1b", 0, 0, 0.5]], "relaxed_in": "r²SCAN", "before_relaxation": {"source": "a calculated one from the Materials Project", "space_group": "P4/mmm", "cell": {"a": 3.982, "c": 6.938}, "sites": [["Pd", "1a", 0, 0, 0], ["Pd", "4i", 0, 0.5, 0.2952], ["Sn", "1c", 0.5, 0.5, 0], ["Si", "1b", 0, 0, 0.5]]}}, "values": {"formation_energy_eV_per_atom": -0.612, "energy_above_hull_meV_per_atom": 0, "cohesive_energy_eV_per_atom": 4.67, "band_gap_eV": 0.0, "states_at_fermi_level_per_eV_per_atom": 0.15, "unenhanced_sommerfeld_coefficient_mJ_per_K2_per_mol_of_atoms": 0.36, "density_g_per_cm3": 10.29, "volume_Å3_per_atom": 15.65, "magnetic_order": "none", "formation_energy_with_spin_orbit_eV_per_atom": -0.606, "band_gap_with_spin_orbit_eV": 0.0, "states_at_fermi_level_with_spin_orbit_per_eV_per_atom": 0.15, "dimensions_of_bonding": 3, "is_polar": false, "nearest_neighbours_Å": {"Pd–Si": 2.44, "Pd–Sn": 2.81}, "neighbours": {"Pd1": "4 Sn at 2.81 Å and 8 Pd at 2.86 Å [cuboctahedron]", "Pd2": "2 Si at 2.44 Å (109° apart), 7 Pd (4 at 2.81, 1 at 2.84 and 2 at 2.86 Å) and 2 Sn at 2.86 Å", "Sn": "12 Pd (4 at 2.81 and 8 at 2.86 Å) [cuboctahedron]", "Si": "8 Pd at 2.44 Å [cube]"}, "shortest_distances_of_other_pairs_Å": {"Sn–Sn": 3.97, "Si–Si": 3.97}, "lowest_mixture_of_other_formulas": [{"formula": "Pd6Sn2Si", "space_group": "P-62m", "share_of_atoms": 0.429, "formation_energy_eV_per_atom": -0.617, "structure_is_from": "OQMD"}, {"formula": "Pd3Si", "space_group": "Pnma", "share_of_atoms": 0.381, "formation_energy_eV_per_atom": -0.608, "structure_is_from": "the Materials Project"}, {"formula": "Pd3Sn", "space_group": "Pm-3m", "share_of_atoms": 0.191, "formation_energy_eV_per_atom": -0.5, "structure_is_from": "the Materials Project"}], "energy_above_that_mixture_meV_per_atom": -21}, "notes_on_the_results": {"notes": ["The formation energy is relative to fcc Pd (ferromagnetic in r²SCAN, unlike the real metal; the moments lower it by about 10 meV per atom), grey Sn and diamond Si.", "The relaxed crystal is itself among the listed phases, one from the Materials Project, and the Materials Project or the COD lists a sample in its space group.", "No lower state came from starting with parallel spins."]}, "run_times": {"relaxation_and_ground_state": ["r²SCAN single point, 5 runs (7 atoms): from 7 s (294 k-points, light settings) to 22 s (294 k-points, spin-polarised, light settings) on 4 vCPUs, summing to 57 s.", "r²SCAN relaxation (7 atoms, 384 k-points, 4 steps): 6 s on 16 vCPUs (AMD EPYC 9R45).", "r²SCAN single point with band energies (7 atoms, 392 k-points, bands at 205 k-points): 16 s on 4 vCPUs (Intel Xeon 6975P-C).", "r²SCAN single point with density of states (7 atoms, 216 k-points, 1,728-point k-mesh for the density of states): 10 s on 4 vCPUs (Intel Xeon 6975P-C).", "r²SCAN+SOC single point with density of states (7 atoms, 216 k-points, 1,728-point k-mesh for the density of states): 6 s on one H100 GPU.", "Together these used 7.1 vCPU-minutes and 6 s of an H100."]}}